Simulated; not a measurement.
{"formula": "CsF", "space_group": "Fm-3m", "property": "relaxed structure and ground state", "method": {"name": "rVV10", "program": "VASP 6.6.1", "in_general": "The crystal is relaxed with density functional theory in VASP, a plane-wave PAW code, using rVV10, a nonlocal van der Waals functional, with spin. DFT starts from a learned potential's guess (PET-MAD or PET-OMat) where that lies near the starting structure, and from the starting structure too where the guess goes far. A few collinear magnetic orders are tried wherever a moment survives, and the relaxation keeps the starting symmetry unless such an order lowers it. All this is at 0 K, for perfectly ordered crystals, without zero-point energy, spin–orbit coupling or a Hubbard U. VASP gives the energies, forces and stresses, and our own optimiser moves the atoms and the cell, with the stress corrected for the finite cutoff."}, "structure": {"cell": {"a": 5.989}, "sites": [["Cs", "4a", 0, 0, 0], ["F", "4b", 0.5, 0.5, 0.5]], "relaxed_in": "rVV10", "starting_structure": "a measured one from the Crystallography Open Database", "before_relaxation": {"space_group": "Fm-3m", "cell": {"a": 6.008}, "sites": [["Cs", "4a", 0, 0, 0], ["F", "4b", 0.5, 0.5, 0.5]]}}, "values": {"volume_Å3_per_atom": 26.85, "density_g_per_cm3": 4.7, "formation_energy_eV_per_atom": -2.823, "band_gap_eV": 5.11, "least_direct_gap_eV": 5.49, "magnetic_order": "none"}, "measured": ["Measured at an unlisted temperature: a = 6.008 Å (Wyckoff, Crystal Structures, volume 1, 1963; COD 9008621). The relaxed volume is 0.9% smaller."], "notes_on_the_results": {"notes": ["Relaxed CsF: space group Fm-3m, 2 atoms in the primitive cell, 26.85 Å³ per atom, 4.70 g/cm³", "Neighbours: Cs has 6 F at 2.99 Å [CsF₆ octahedron]. F has 6 Cs at 2.99 Å.", "Formation energy: −2.823 eV per atom, from bcc Cs (space group Im-3m) and F₂ molecules.", "Magnetism: no moments survive from a start with parallel spins.", "Band gap (rVV10): 5.11 eV, indirect, from X to Γ. The least direct gap is 5.49 eV, at X."]}, "run_times": {"this_calculation": ["VASP, rVV10 single point, 2 runs (2 atoms): 13 s (5×5×5 k-mesh, spin-polarised, light settings) and 22 s (7×7×7 k-mesh) on 16 vCPUs.", "The learned potential PET-OMat, finite-difference Hessian to precondition DFT's relaxation (2 atoms): 13 s on 4 vCPUs (AMD EPYC).", "VASP, rVV10 relaxation (2 atoms, 5×5×5 k-mesh, 4 steps): 39 s on 16 vCPUs (AMD EPYC).", "VASP, rVV10 single point with band energies (2 atoms, 6×6×6 k-mesh, bands at 52 k-points): 18 s on 16 vCPUs (AMD EPYC).", "Together these used 25 vCPU-minutes."]}}